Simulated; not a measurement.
{"formula": "ScS", "space_group": "Fm-3m", "property": "core-level shift in X-ray photoemission", "of": {"line": "S 2p", "reference": "2H-TaS₂, in space group 194"}, "method": {"name": "r²SCAN without spin–orbit coupling, with a core electron lifted to the Fermi level on one atom in a supercell of 32 atoms, and the valence electrons relaxed (ΔSCF). Our own script subtracts the reference crystal's result", "program": "VASP 6.6.1", "known_error": "In our tests on 43 lines of metals it missed the measured shifts by 0.3 eV on average, and Pd's and Pt's in intermetallics were about 0.6 too high."}, "notes": ["A positive shift is a higher binding energy than the reference's. The initial-state part is from the level's depth in the ground state, and the screening part is positive where the hole is screened less well than in the reference. Satellites, vibrations and surfaces are left out.", "The level's depth is from the crystal's own cell, and the screening part from two runs of the supercell with the same settings, with the hole and without. There the hole's atom is a species of its own, and the others may have softer PAW files.", "The reference was calculated at its measured structure.", "The remaining notes are on the crystal's structure and ground state.", "A real form can lie above another if it is made at high pressure or temperature. DFT can also misrank two forms, as r²SCAN puts rutile above anatase, and hcp Co above bcc."], "caution": "The crystal's structure or ground state is in some doubt; see the notes after the results.", "structure": {"cell": {"a": 5.209}, "sites": [["Sc", "4a", 0, 0, 0], ["S", "4b", 0.5, 0.5, 0.5]], "relaxed_in": "r²SCAN", "starting_structure": "a calculated one from the Materials Project"}, "values": {"binding_energy_from_the_fermi_level_eV": 163.15, "binding_energy_shift_eV": 2.34, "initial_state_part_eV": 2.04, "screening_part_eV": 0.29, "counted_from": "the Fermi level", "reference_counted_from": "the Fermi level"}, "ground_state": {"method": "r²SCAN", "program": "our DFT code", "energy_above_hull_meV_per_atom": 16, "magnetic_order": "none"}, "notes_on_the_results": {"notes": ["The remaining notes are on the crystal's structure and ground state.", "The crystal lies 16 meV per atom above another structure of this formula, one built by analogy with a form of ScTe, in space group P6_3/mmc."]}, "run_times": {"this_property": ["VASP, r²SCAN ground state with its core levels, 2 runs: 19 s (2 atoms, 18×18×18 k-mesh) and 26 s (6 atoms, 900 k-points) on 16 vCPUs.", "VASP, r²SCAN ΔSCF core-level binding energy from a ground state and a core-hole run, 2 runs: 3.1 min (32 atoms, 4×4×4 k-mesh) and 13 min (54 atoms, 48 k-points) on 16 vCPUs.", "Together these used 4.6 vCPU-hours.", "Its runs, timed or not, include those on its reference."]}}